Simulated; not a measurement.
{"formula": "TlCuPuSe3", "space_group": "Cmcm", "property": "Bader charges", "method": {"name": "r²SCAN+rVV10, with Bader's analysis of the density", "program": "our DFT code", "known_error": "In our tests on over 100 crystals, our DFT code's and VASP's mean charges of an element differed by 0.01 e in the median, and by about 0.3 e at most, in perchlorates, where our DFT code's match a calculation with all the electrons."}, "notes": ["A Bader charge is not an oxidation state: in a salt it's usually smaller, and in an alloy it also counts how the atoms share the space.", "Our own script averages the atoms' charges, and gives any maximum of the density on a bond between two like atoms of a non-metal or metalloid to those atoms.", "The values leave out spin–orbit coupling.", "The remaining notes are on the crystal's structure and ground state.", "A partly filled 5f shell has several states in r²SCAN, and a calculation can end in one that is up to 0.1 eV per atom above the lowest, with another gap and another ranking of the magnetic orders.", "r²SCAN puts the filled 5f levels of plutonium too high and the empty ones too low, so the real gap may be much wider than r²SCAN's.", "The ground state's two gaps alone don't show whether spin–orbit coupling has inverted the bands.", "r²SCAN+rVV10 can choose the wrong magnetic order, or give one to a crystal that really has none."], "caution": "The crystal's structure or ground state is in some doubt; see the notes after the results.", "structure": {"cell": {"a": 4.097, "b": 14.112, "c": 10.64}, "sites": [["Tl", "4c", 0, 0.2515, 0.25], ["Cu", "4c", 0, 0.5364, 0.25], ["Pu", "4a", 0, 0, 0], ["Se", "4c", 0, 0.9353, 0.25], ["Se", "8f", 0, 0.3699, 0.5603]], "relaxed_in": "r²SCAN+rVV10", "starting_structure": "a calculated one from the Alexandria database"}, "values": {"mean_charges_e": {"Tl": 0.62, "Cu": 0.35, "Pu": 1.76, "Se": -0.91}, "mean_basin_volumes_Å3": {"Tl": 29.4, "Cu": 14.1, "Pu": 19.6, "Se": 30.3}}, "ground_state": {"method": "r²SCAN+rVV10", "program": "our DFT code", "energy_above_hull_meV_per_atom": 0, "magnetic_order": "ferromagnetic", "kind_of_order_is_decided_in_this_method": false}, "notes_on_the_results": {"notes": ["The remaining notes are on the crystal's structure and ground state.", "The ground state's moments on plutonium are the spins alone, without the orbital moments that spin–orbit coupling brings. The real moments on plutonium, and their order, may be quite different, or they may vanish.", "The magnetic order is undecided, since the lowest states are too close to rank with confidence."]}, "run_times": {"this_property": ["Our DFT code, r²SCAN+rVV10 single point with Bader charges (12 atoms, 144 k-points, spin-polarised): 81 s on 16 vCPUs (Intel Xeon)."]}}